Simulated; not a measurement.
{"formula": "MgNbPd2", "space_group": "P4/mmm", "property": "electric field gradients and quadrupole couplings", "method": {"name": "r²SCAN", "program": "our DFT code", "known_error": "In our tests on 74 crystals, 83 quadrupole couplings of various elements lay typically 10% from the measured ones, and within 25% four times in five, though small ones can be far off."}, "notes": ["The gradients are for atoms at rest. Vzz is the tensor's principal value of largest size. A coupling is the size of eQVzz/h, for the isotope's tabulated quadrupole moment Q (Stone, IAEA, INDC(NDS)-0833, 2021).", "The gradient at Pd is what is left of large parts that cancel. In our repeats of gradients over 0.3 × 10²¹ V/m² that passed our other checks, our DFT code's and VASP's sizes differed by over a quarter at 3 of 36 sites of Pd and 12 of 55 of Pt."], "caution": "Some of these results are doubtful; see the notes after them.", "values": {"sites": {"Mg": {"Vzz_1e21_V_per_m2": 0.05, "asymmetry": 0.0, "isotope": "25Mg", "quadrupole_coupling_size_MHz": 0.261, "highest_NQR_line_MHz": 0.078}, "Nb": {"Vzz_1e21_V_per_m2": -0.18, "asymmetry": 0.0, "Vzz_axis": "along c", "isotope": "93Nb", "quadrupole_coupling_size_MHz": 1.4, "highest_NQR_line_MHz": 0.233}, "Pd": {"Vzz_1e21_V_per_m2": 1.87, "asymmetry": 0.0, "isotope": "105Pd", "quadrupole_coupling_size_MHz": 29.8, "highest_NQR_line_MHz": 8.95}}}, "structure": {"cell": {"a": 2.894, "c": 7.557}, "sites": [["Mg", "1a", 0, 0, 0], ["Nb", "1b", 0, 0, 0.5], ["Pd", "2h", 0.5, 0.5, 0.2418]], "relaxed_in": "r²SCAN", "starting_structure": "a calculated one from the Alexandria database"}, "ground_state": {"method": "r²SCAN", "program": "our DFT code", "energy_above_hull_meV_per_atom": 40, "magnetic_order": "none"}, "notes_on_the_results": {"notes": ["At Nb, a coarser mesh of k-points changes the gradient by 13%.", "By Löwdin's projections, Nb's d orbitals hold 4.29 electrons, and dxy + dx²−y² − (dxz + dyz)/2 − dz² is +0.29, with z along the axis of Vzz. These counts move charge from anions to cations, so they compare only between sites with like neighbours, and to about 0.03 electron. A positive imbalance makes Vzz more positive, but uneven p orbitals, which aren't counted, often outweigh it.", "At Mg and Pd, a coarser mesh of k-points may change the gradient by up to a quarter, or by 0.04 × 10²¹ V/m² where it is small."]}, "run_times": {"this_property": ["Our DFT code, r²SCAN single point with electric field gradients (4 atoms, 15,680 k-points): 17 s on 16 vCPUs (AMD EPYC).", "Our DFT code, r²SCAN single point with electric field gradients (4 atoms, 6,174 k-points): 29 s on 4 vCPUs (Intel Xeon).", "Our DFT code, r²SCAN single point (4 atoms, 3,380 k-points): 22 s on 4 vCPUs (AMD EPYC).", "Together these used 7.9 vCPU-minutes."]}}